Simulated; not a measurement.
{"formula": "FrGdO2", "space_group": "P6_3/mmc", "property": "electric field gradients and quadrupole couplings", "method": {"name": "r²SCAN", "program": "dft", "known_error": "In our tests on 74 crystals, none a known magnet or with a U, 83 quadrupole couplings lay typically 10% from the measured ones, but small ones can be far off, and in four salts with nearly degenerate d orbitals Fe's Mössbauer splittings were mostly 1.6 to 3 times too large."}, "notes": ["The gradients are for atoms at rest. Vzz is the tensor's principal value of largest size. A coupling is the size of eQVzz/h, for the isotope's tabulated quadrupole moment Q (Stone, IAEA, INDC(NDS)-0833, 2021).", "Spin–orbit coupling is left out, which can move the gradients at and beside Gd. In our tests it moved some heavy elements' by next to nothing, and Bi's in Bi₂Se₃ by over half.", "The gradient at Gd is less sure than the known error says: in our tests on three metals, Gd's was 0.4 to 1.6 times the measured one.", "We haven't compared a gradient at Fr with measurement, so the known error doesn't cover it.", "The gradients are those of the magnetic state, whose order, uneven filling of the orbitals or slight distortion can give a site a gradient or an asymmetry that the structure's symmetry forbids. Where it makes a site's atoms differ, the largest is given. An NQR line leaves out the hyperfine field of that order, which would split it.", "The remaining notes are on the crystal's structure and ground state.", "Nearly all the compounds of Fr from which the hull is built are copies of like elements' compounds, so a missing competing phase is likelier than usual.", "The gap in r²SCAN is typically 20 to 30% too narrow, by our tests.", "r²SCAN can choose the wrong magnetic order, or give one to a crystal that really has none."], "structure": {"cell": {"a": 3.627, "c": 13.942}, "sites": [["Fr", "2c", "1/3", "2/3", 0.25], ["Gd", "2a", 0, 0, 0], ["O", "4f", "1/3", "2/3", 0.5808]], "relaxed_in": "r²SCAN", "starting_structure": "a guess, made by putting other elements into another crystal's structure, with its cell estimated from like compounds, by learned potentials and a fit to DFT's volumes"}, "values": {"sites": {"Fr": {"Vzz_1e21_V_per_m2": -53.0, "asymmetry": 0.0}, "Gd": {"Vzz_1e21_V_per_m2": 22.7, "asymmetry": 0.0, "isotope": "155Gd", "quadrupole_coupling_size_MHz": 697, "highest_NQR_line_MHz": 349}, "O": {"Vzz_1e21_V_per_m2": 0.152, "asymmetry": 0.07, "Vzz_axis": "along c", "isotope": "17O", "quadrupole_coupling_size_MHz": 0.094, "highest_NQR_line_MHz": 0.028}}}, "ground_state": {"method": "r²SCAN", "program": "dft", "energy_above_hull_meV_per_atom": 6, "magnetic_order": "antiferromagnetic"}, "notes_on_the_results": {"notes": ["Among the atoms of O, Vzz lies along 2 different directions.", "By Löwdin's projections, O's p orbital along the axis of Vzz holds 1.72 electrons, and the two across it 1.69 each on average. These counts move charge from anions to cations, so they compare only between sites with like neighbours, and to about 0.03 electron. In our tests an imbalance of under 0.2 electron followed the gradient poorly."]}, "run_times": {"this_property": ["r²SCAN single point with electric field gradients (16 atoms, 150 k-points, spin-polarised): 23 s on 16 vCPUs (Intel Xeon).", "r²SCAN single point (16 atoms, 150 k-points, spin-polarised): 17 s on 16 vCPUs (AMD EPYC).", "Together these used 11 vCPU-minutes."]}}